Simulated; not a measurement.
{"formula": "TlCl2", "space_group": "I4_1/a", "property": "relaxed structure and formation energy", "method": {"name": "r²SCAN+rVV10", "program": "our DFT code", "known_error": "On compounds with a large volume per atom in our tests, it missed measured formation enthalpies by 0.06 eV per atom and volumes by 1.7% on average. Its competing phases and elements may have used one too. Put on one zero, their energies agreed within 0.13 meV per atom in nine of ten, but about one magnetic run in fifty ended in another state."}, "notes": ["A learned potential took the relaxation's first steps, and DFT finished it. No distortion of lower symmetry was looked for, except any that an order of spins or orbitals brings, so the crystal may be unstable against one.", "The values with spin–orbit coupling rest on a further run, with no atom moved. All the others leave it out. In our tests on six compounds, our DFT code and VASP differed by 0.01 eV per atom on average in the coupling's effect on the formation energy.", "The hull is built from a list of measured and predicted phases of these elements, in the same method. Most of those were relaxed by a learned potential and then loosely by DFT, which in a few left the potential's cell as it was.", "Without spin–orbit coupling, which lowers free atoms of Tl, Pb, Bi and Po, the cohesive energy is too high.", "A label such as Tl1 counts that element's sites, in the structure's order.", "The formation energy is relative to hcp Tl and Cl₂ molecules.", "The gap of a halide in r²SCAN+rVV10 is typically 25 to 35% too narrow, by our tests."], "structure": {"origin_choice": 2, "cell": {"a": 6.975, "c": 15.058}, "sites": [["Tl", "4a", 0, 0.25, 0.125], ["Tl", "4b", 0, 0.25, 0.625], ["Cl", "16f", 0.1708, 0.0082, 0.2141]], "relaxed_in": "r²SCAN+rVV10", "before_relaxation": {"source": "a calculated one from the Materials Project", "space_group": "I4_1/a", "origin_choice": 2, "cell": {"a": 7.043, "c": 15.385}, "sites": [["Tl", "4a", 0, 0.25, 0.125], ["Tl", "4b", 0, 0.25, 0.625], ["Cl", "16f", 0.1655, 0.0079, 0.2123]]}}, "values": {"formation_energy_eV_per_atom": -1.042, "energy_above_hull_meV_per_atom": 12, "cohesive_energy_eV_per_atom": 2.7, "band_gap_eV": 2.27, "gap_is_direct": false, "least_direct_gap_eV": 2.37, "density_g_per_cm3": 4.99, "volume_Å3_per_atom": 30.53, "magnetic_order": "none", "formation_energy_with_spin_orbit_eV_per_atom": -1.0, "band_gap_with_spin_orbit_eV": 2.26, "least_direct_gap_with_spin_orbit_eV": 2.37, "dimensions_of_bonding": 3, "is_polar": false, "nearest_neighbours_Å": {"Tl–Cl": 2.46}, "neighbours": {"Tl1": "4 Cl at 2.46 Å [TlCl₄ tetrahedron, angles 107 to 114°]", "Tl2": "8 Cl (4 at 3.21 and 4 at 3.25 Å) [TlCl₈ triangular dodecahedron]", "Cl": "3 Tl (1 at 2.46, 1 at 3.21 and 1 at 3.25 Å)"}, "lowest_mixture_of_other_formulas": [{"formula": "Tl2Cl3", "space_group": "Pnma", "share_of_atoms": 0.556, "formation_energy_eV_per_atom": -1.147, "structure_is_from": "the Materials Project"}, {"formula": "TlCl3", "space_group": "C2/m", "share_of_atoms": 0.444, "formation_energy_eV_per_atom": -0.939, "structure_is_from": "the Materials Project"}], "energy_above_that_mixture_meV_per_atom": 12}, "measured": ["Measured: density 4.64 g/cm³ (scheelite type)."], "notes_on_the_results": {"notes": ["Through its 4 Cl, Tl1 shares corners with 8 Tl (Tl–Cl–Tl 120 to 128°). Through its 8 Cl, Tl2 shares edges with 4 Tl, and corners with 8 Tl.", "Another structure of this formula, one built by analogy with a form of InCl₂, in space group Pnna, lies 12 meV per atom above the crystal.", "The relaxed crystal is itself among the listed phases, one from the Materials Project, and the Materials Project or the COD lists a sample in its space group.", "No moments survive from a start with parallel spins.", "The band gap is indirect, from a point near k = (0.36, 0.07, 0) to a point near k = (0.33, 0.3, 1). The least direct gap lies at a point near k = (0.26, 0.37, 1). Here k is in the reciprocal axes of the conventional cell."]}, "run_times": {"relaxation_and_ground_state": ["Our DFT code, r²SCAN+rVV10 single point, 2 runs (12 atoms): 6 s (16 k-points) and 8 s (32 k-points, spin-polarised) on 4 vCPUs (AMD EPYC).", "Our DFT code, r²SCAN+rVV10 relaxation, 2 runs (12 atoms): 6 s (128 k-points, 2 steps) and 8 s (32 k-points, 7 steps) on 16 vCPUs (AMD EPYC).", "Our DFT code, r²SCAN+rVV10 single point with band energies, 2 runs (12 atoms, 32 k-points): 6 s (bands at 30 k-points) and 7 s (bands at 36 k-points) on 16 vCPUs (AMD EPYC).", "Our DFT code, r²SCAN+rVV10 single point with band energies (12 atoms, 32 k-points, bands at 21 k-points): 10 s on 4 vCPUs (AMD EPYC).", "Our DFT code, r²SCAN+rVV10+SOC single point with band energies (12 atoms, 16 k-points, bands at 12 k-points): 10 s on 16 vCPUs (AMD EPYC).", "Together these used 11 vCPU-minutes."]}}